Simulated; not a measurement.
{"title": "Selective deposition: H₂ [hydrogen] on what Ru(acac)₂(CO)₂ [bis(acetylacetonato)dicarbonylruthenium] leaves on amorphous Si₃N₄ with 4.3 NH₂ and 4.3 NH per nm²", "notation": "A star marks what is bound to the surface. acac is acetylacetonato and CO is carbonyl. Where an atom is called the face's, it may be the fragment's.", "series": [{"series": "Selective deposition: H₂ [hydrogen] on what Ru(acac)₂(CO)₂ [bis(acetylacetonato)dicarbonylruthenium] leaves on each surface", "what_changes": "the surface"}, {"series": "Selective deposition: H₂ [hydrogen] on what each precursor leaves on amorphous Si₃N₄ with 4.3 NH₂ and 4.3 NH per nm²", "what_changes": "the precursor"}, {"series": "Selective deposition: each co-reactant on what Ru(acac)₂(CO)₂ [bis(acetylacetonato)dicarbonylruthenium] leaves on amorphous Si₃N₄ with 4.3 NH₂ and 4.3 NH per nm²", "what_changes": "the co-reactant"}], "method": {"slab": "The slab was cut from a glass that learned NEP potentials quenched from the melt, and that r²SCAN+rVV10 relaxed to zero stress. Its lower part is held, and the cut bonds there are capped with H. The learned PET-MAD-S 1.6 annealed both the glass and the slab's top, and r²SCAN+rVV10 then chose among several forms. The cell holds 2 copies of that patch, and the counts and areas in its description are for one. It carries the product of the fastest first reaction that was found, N–H* + Ru(acac)₂(CO)₂ → N–Ru(acac)(CO)₂* + Hacac. For this record DFT relaxed all but the 78 held atoms of the slab's 228 (RuSi₆₂C₇H₆₂N₉₂O₄), in a periodic cell of 14.85 by 15.68 Å at 91° (2.33 nm²) that is 30 Å high.", "dft": "Plane-wave PAW DFT, with a cutoff of 540 eV (around which the plane waves fade out), the Γ point alone, Gaussian smearing of 0.01 eV and a dipole correction. Each gas is one molecule in a box, at the same cutoff. Structures were converged on r²SCAN+rVV10's own forces, to 0.03 eV/Å unless a doubt says otherwise, by our optimiser, in which a learned potential only chooses the next point. Each energy is then a single point with a search for lower electronic states, magnetic ones included. The values in HSE06-D3(BJ), optB88-vdW, rev-vdW-DF2 and ωB97M-V are such single points on r²SCAN+rVV10's structures, and not those methods' own minima or saddles.", "search_for_poses": "The bound state is the lowest unreacted one that the searches for reactions met, so only places near the reacting sites were tried.", "search_for_reactions": "The sorts of reaction were chosen by rule, from the molecule's groups and the face's sites. Each was searched with the potential PET-MAD (PET-MAD-S 1.6, learned from r²SCAN without spin), with D3(BJ) added, from many docked starts at a few sites of each kind, by climbing from half-made bonds and by driving them. A second search with a learned potential proposed further paths. DFT followed the likeliest paths of the likeliest sorts, going by their tops and by how firmly their products are held. A product is its own path's, and a lower one may lie at another site. A saddle has a negative curvature in DFT, and was followed down on both sides. No barrier was searched for between the gas, the bound state and a path's own start. A lower path, or another reaction altogether, may exist.", "warnings": "The optimiser's points go through the program's interface for dynamics, which can warn of a trajectory's energy whenever the search jumps to an unrelated structure. A real change of electronic state at a given structure shows against its single point, and is then listed as a doubt.", "states": "All of these are r²SCAN+rVV10's, unless a key names another method. An atom's number is its place in the cell, and a bonded neighbour is any atom within about 1.3 times the sum of the covalent radii, which at a saddle can be a mere contact. Energies count from the surface before the step, with any arriving gas far away. An imaginary wavenumber is from DFT's curvature along a direction that the optimiser's model gave, so its size is a lower limit. A slab's gap and edges are those of the whole thin slab at its k-points, surface states and underside included, so they aren't the material's own. Where a molecule has no bound empty level, its LUMO is a state of its box. The dipole is the whole cell's, and is positive where its positive end is on top. Lists of vibrations hold the other atoms still, and so can give a smaller imaginary one. Positions are those of the molecule and the atoms that hold it, with the vacuum along +z."}, "known_errors": ["This method's transition states missed our check against measurements: r²SCAN+rVV10 put 18 of 19, mostly of small molecules on silicon and metals, lower against the gas than experiments do, and was off by 0.38 eV on average (76% of their mean size, or 3.7 decades in a rate at 250 °C), and rev-vdW-DF2 by 0.30 eV (59%). A second check judged r²SCAN+rVV10's mean errors by pass marks that we fixed beforehand. Its measurements are mostly of small molecules, and its desorptions mostly of weakly bound ones, near 200 K. The 55 free-energy barriers to desorption from metals were 22% off, mostly too high, which passes, but is no better than guessing one value for all (rev-vdW-DF2 was 30% off, mostly too low, and misses). Without Au and Ag r²SCAN+rVV10's error is 32%, which would miss. The 31 on bare oxides and graphite were 18% off, which passes (rev-vdW-DF2 was 29% off, and misses). The 20 prefactors of desorption were 1.5 decades off, mostly too high, which only just passes, but is no better than guessing one value for all. The 16 free-energy barriers to a first reaction on metals were 26% off, mostly too low, which misses (rev-vdW-DF2 was 26% off, mostly too low, and misses). The 14 free-energy barriers to a layer's decomposition on metals were 51% off, mostly too high, which misses, and is no better than guessing one value for all (rev-vdW-DF2 was 50% off, and misses). The worst was four times too high, in a perfect layer that left its fragments no free site, and 3 more layers gave no value. The 10 chances that a precursor reacts at a collision were 4.2 decades off, too high in 8, which misses, and is no better than guessing one value for all (rev-vdW-DF2 was 4.0 decades off, too high in 8, and misses). About half of those references are our estimates from the dose that saturates a face, whereas the calculation is for its best site. The 12 chances that H₂ or CH₄ reacts at a collision with a metal were 1.6 decades off, too high in 12, which passes (rev-vdW-DF2 was 1.0 decades off, too high in 10, and passes). The 43 full layers' densities were 27% off, which misses. On metals the outcome was right for 42 of 43 molecules that react on heating, and 18 of 27 that leave whole, which misses. Another 5 of its slowest cases hadn't ended. No rate was checked for a precursor of Mo, Ru or Hf, on a native oxide, or for any precursor on a layer.", "In r²SCAN+rVV10, 39 bound states moved by 0.02 eV on average (1% of the binding), and by 0.2 eV at most. The tops of 34 fastest reactions moved by 0.11 eV (11% of the barrier): four were lower by 0.1 to 0.5 eV, and three were higher, the worst by 0.8 and 1.2 eV. Once a slower reaction's top fell by 0.5 eV, which made it the fastest. Both searches share their potentials and their rules for sites, so they can miss the same path.", "Outside the rates, energies are electronic ones, extrapolated to no smearing, with no zero-point, thermal or entropy terms and no spin–orbit coupling. They hold for this slab and coverage, and the slab's size wasn't varied for this case.", "The face is one ideal slab, without steps, defects or impurities other than any that its description names, and it carries one such molecule in each cell.", "These are calculated steps on ideal slabs, and no forecast of whether or where a film grows, even where the methods agree. A rule that we built on such steps called 22 of 50 published cases of selective deposition rightly (44%), where always saying “no selectivity” gets 25.", "The Si₃N₄ slab isn't in its lowest form. The values here count from the slab as it was prepared, unless they say otherwise."], "doubts": ["This is one patch of 1.2 nm² of one glass, whose sites differ from each other and from other patches'. Its top has tetrahedra that share an edge, which may be unusually reactive.", "The fragment is taken as given. By r²SCAN+rVV10 at 250 °C and 10 Pa it forms at 10^-8.1 s⁻¹ for each site. That first reaction has doubts of its own."], "binding": {"value": {"quantity": "adsorption energy, which is negative where it binds. With its sign turned it's the barrier to desorption, if none lies in the way of adsorption", "eV": {"r²SCAN+rVV10": -0.47, "HSE06-D3(BJ)": -0.45, "optB88-vdW": -0.34, "rev-vdW-DF2": -0.32, "ωB97M-V": -0.63}, "agreement": "The slab's 5 methods with dispersion agree on the sign, and span 0.31 eV, or 66% of r²SCAN+rVV10's value."}, "held_by": "2 bonds between its H and the face's Ru", "shortest_distances_Å": {"its H to the face's Ru": 1.82}, "its_most_stretched_bond": "H–H, by 10%", "states": {"the surface alone": {"bonded_neighbours_Å": {"Ru210": "C227 1.83, C225 1.86, N187 1.94, O213 2.09, O217 2.09"}, "bader_charges_e": {"Ru210": 1.26}, "gap_eV": {"r²SCAN+rVV10": 1.73, "HSE06-D3(BJ)": 2.84}, "band_edges_from_the_vacuum_eV": {"r²SCAN+rVV10": {"highest_filled": -4.36, "lowest_empty": -2.63}, "HSE06-D3(BJ)": {"highest_filled": -4.97, "lowest_empty": -2.13}}, "dipole_e_Å": 1.17}, "the free molecule": {"bonded_neighbours_Å": {"H229": "H230 0.74", "H230": "H229 0.74"}, "bader_charges_e": {"H229": 0.0, "H230": 0.0}, "homo_lumo_gap_eV": {"r²SCAN+rVV10": 10.91, "HSE06-D3(BJ)": 11.49}}, "the bound molecule": {"bonded_neighbours_Å": {"Ru210": "H229 1.82, H230 1.83, C227 1.85, C225 1.87, N187 2.05, O217 2.08, O213 2.11", "H229": "H230 0.82, Ru210 1.82", "H230": "H229 0.82, Ru210 1.83"}, "bader_charges_e": {"Ru210": 1.26, "H229": 0.03, "H230": 0.0, "sum over the atoms from the gas": 0.03}, "gap_eV": {"r²SCAN+rVV10": 2.05, "HSE06-D3(BJ)": 3.06}, "dipole_e_Å": 1.38}}, "vibrations": {"method": "r²SCAN+rVV10, harmonic, with imaginary wavenumbers written as negative", "moving_atoms": "H2", "zero_point_energy_less_the_reactants_eV": 0.16, "wavenumbers_per_cm": [3332, 1490, 881, 545, 529, 291]}, "positions_Å": "N187 2.21 6.55 13.90; Ru210 2.32 5.88 15.84; O213 4.40 6.23 15.87; O217 2.07 7.88 16.37; C225 2.73 4.09 15.49; C227 0.50 5.57 15.81; H229 2.01 5.56 17.60; H230 2.83 5.56 17.56"}, "reactions": [{"sort": "transfer of its hydrogen to the fragment's acac", "equation": "Ru(acac)(CO)₂* + H₂ → RuH(CO)₂* + Hacac", "reacting_bonds": {"where_the_path's_search_began": "at the grafted Ru, with the molecule's hydrogen going straight to the acac", "bonds_to_form": ["H230–O213", "Ru210–H229"], "bonds_to_break": ["H229–H230"], "bonds_free_to_break_or_stay": ["Ru210–O213", "Ru210–O217"]}, "outcome": "One saddle was found on the path.", "values": [{"quantity": "barrier, from the bound molecule to the highest saddle", "eV": {"r²SCAN+rVV10": 0.99, "HSE06-D3(BJ)": 1.02, "optB88-vdW": 0.97, "rev-vdW-DF2": 0.91, "ωB97M-V": 1.26}, "agreement": "The slab's 5 methods with dispersion span 0.35 eV, or 35% of r²SCAN+rVV10's value."}, {"quantity": "energy of the highest saddle, from the reactants apart", "eV": {"r²SCAN+rVV10": 0.52, "HSE06-D3(BJ)": 0.58, "optB88-vdW": 0.63, "rev-vdW-DF2": 0.59, "ωB97M-V": 0.64}, "agreement": "The slab's 5 methods with dispersion agree on the sign, and span 0.12 eV, or 23% of r²SCAN+rVV10's value."}, {"quantity": "reaction energy with all the products on the surface, from the reactants apart", "eV": {"r²SCAN+rVV10": -0.04, "HSE06-D3(BJ)": -0.21, "optB88-vdW": 0.07, "rev-vdW-DF2": 0.03, "ωB97M-V": -0.14}, "agreement": "The slab's 5 methods with dispersion disagree on the sign, and span 0.28 eV, about a value near zero."}, {"quantity": "reaction energy with the by-product in the gas, from the reactants apart", "eV": {"r²SCAN+rVV10": 0.26, "HSE06-D3(BJ)": 0.01, "optB88-vdW": 0.49, "rev-vdW-DF2": 0.24, "ωB97M-V": 0.23}, "agreement": "The slab's 5 methods with dispersion agree on the sign, and span 0.48 eV, or 185% of r²SCAN+rVV10's value."}, {"quantity": "desorption energy of the by-product, which includes the surface's relaxation afterwards, with no barrier searched for", "eV": {"r²SCAN+rVV10": 0.3, "HSE06-D3(BJ)": 0.22, "optB88-vdW": 0.42, "rev-vdW-DF2": 0.22, "ωB97M-V": 0.37}, "agreement": "The slab's 5 methods with dispersion agree on the sign, and span 0.20 eV, or 67% of r²SCAN+rVV10's value."}], "states": [{"state": "the path's start", "is": "a minimum", "energy_eV": -0.47, "lengths_Å": {"H230–O213": 2.4, "Ru210–H229": 1.82, "H229–H230": 0.82, "Ru210–O213": 2.11, "Ru210–O217": 2.08}, "bonded_neighbours_Å": {"Ru210": "H229 1.82, H230 1.83, C227 1.85, C225 1.87, N187 2.05, O217 2.08, O213 2.11", "O213": "C212 1.28, Ru210 2.11", "O217": "C215 1.27, Ru210 2.08", "H229": "H230 0.82, Ru210 1.82", "H230": "H229 0.82, Ru210 1.83"}, "bader_charges_e": {"Ru210": 1.26, "O213": -1.21, "O217": -1.19, "H229": 0.03, "H230": 0.0, "sum over the atoms from the gas": 0.03}, "gap_eV": {"r²SCAN+rVV10": 2.05, "HSE06-D3(BJ)": 3.06}, "dipole_e_Å": 1.38, "other_bonds_since_the_reactants": "Ru210–H230 formed"}, {"state": "the saddle", "is": "a saddle", "energy_eV": 0.52, "lengths_Å": {"H230–O213": 1.38, "Ru210–H229": 1.72, "H229–H230": 0.98, "Ru210–O213": 2.63, "Ru210–O217": 2.1}, "angles_deg": {"H229–H230–O213": 178, "Ru210–O213–H230": 39, "H230–H229–Ru210": 78, "O213–Ru210–H229": 61, "O217–Ru210–H229": 87}, "imaginary_wavenumber_per_cm": 759, "bonded_neighbours_Å": {"Ru210": "H229 1.72, H230 1.79, C227 1.81, C225 1.86, N187 1.99, O217 2.10", "O213": "C212 1.28", "O217": "C215 1.27, Ru210 2.10", "H229": "H230 0.98, Ru210 1.72", "H230": "H229 0.98, Ru210 1.79"}, "bader_charges_e": {"Ru210": 1.17, "O213": -1.18, "O217": -1.21, "H229": -0.19, "H230": 0.31}, "gap_eV": {"r²SCAN+rVV10": 1.82, "HSE06-D3(BJ)": 2.85}, "dipole_e_Å": 1.07}, {"state": "the path's end", "is": "a minimum", "energy_eV": -0.04, "lengths_Å": {"H230–O213": 1.0, "Ru210–H229": 1.58, "H229–H230": 1.8, "Ru210–O213": 3.16, "Ru210–O217": 2.15}, "bonded_neighbours_Å": {"Ru210": "H229 1.58, C225 1.83, C227 1.87, N187 1.99, O217 2.15", "O213": "H230 1.00, C212 1.32", "O217": "C215 1.25, Ru210 2.15", "H229": "Ru210 1.58", "H230": "O213 1.00"}, "bader_charges_e": {"Ru210": 0.94, "O213": -1.17, "O217": -1.21, "H229": -0.11, "H230": 0.57}, "gap_eV": {"r²SCAN+rVV10": 1.72, "HSE06-D3(BJ)": 2.7}, "dipole_e_Å": 1.1}, {"state": "the surface after the step", "is": "a minimum", "lengths_Å": {"Ru210–H229": 1.57}, "bonded_neighbours_Å": {"Ru210": "H229 1.57, C227 1.80, C225 1.86, N187 1.97", "H229": "Ru210 1.57"}, "bader_charges_e": {"Ru210": 0.91, "H229": -0.11}, "gap_eV": {"r²SCAN+rVV10": 2.4, "HSE06-D3(BJ)": 3.46}, "band_edges_from_the_vacuum_eV": {"r²SCAN+rVV10": {"highest_filled": -5.02, "lowest_empty": -2.61}, "HSE06-D3(BJ)": {"highest_filled": -5.62, "lowest_empty": -2.15}}, "dipole_e_Å": 0.33}, {"state": "the leaving gas", "is": "a molecule of C₅H₈O₂", "lengths_Å": {"H230–O213": 1.04}, "bonded_neighbours_Å": {"O213": "H230 1.04, C212 1.31", "O217": "C215 1.25", "H230": "O213 1.04"}, "bader_charges_e": {"O213": -1.2, "O217": -1.2, "H230": 0.65}, "homo_lumo_gap_eV": {"r²SCAN+rVV10": 4.03, "HSE06-D3(BJ)": 4.89}}], "vibrations_at_its_top": {"method": "r²SCAN+rVV10, harmonic, with imaginary wavenumbers written as negative", "moving_atoms": "C5H9O2", "zero_point_energy_less_the_reactants_eV": 0.11, "wavenumbers_per_cm": [3183, 3138, 3130, 3093, 3091, 3017, 3015, 1926, 1706, 1582, 1540, 1475, 1471, 1464, 1454, 1397, 1377, 1376, 1260, 1230, 1113, 1086, 1050, 1038, 1035, 1025, 951, 923, 807, 685, 672, 657, 568, 564, 421, 403, 249, 219, 193, 180, 151, 142, 136, 119, 78, 66, 39, -737]}, "positions_Å": {"the saddle": "N187 2.22 6.56 13.89; Ru210 1.93 5.95 15.76; C211 5.91 7.93 17.67; C212 4.50 7.70 17.24; O213 4.26 6.50 16.84; C214 3.59 8.76 17.26; C215 2.30 8.87 16.69; C216 1.67 10.24 16.71; O217 1.60 7.99 16.10; H218 6.55 7.85 16.78; H219 6.06 8.91 18.12; H220 6.21 7.15 18.37; H221 3.97 9.67 17.68; H222 0.61 10.15 16.93; H223 2.15 10.91 17.41; H224 1.76 10.66 15.70; C225 2.50 4.19 15.52; C227 0.25 5.39 16.15; H229 2.11 5.78 17.46; H230 3.00 6.07 17.19", "the surface after the step": "N187 2.21 6.49 13.86; Ru210 1.89 4.84 14.89; C225 2.52 3.31 15.73; C227 0.35 4.50 15.75; H229 2.21 5.65 16.20"}}], "rates": {"about": "Rates are by transition-state theory, from each named method's energies on r²SCAN+rVV10's structures, with a value for each temperature. The spread is the range of the methods' logarithms. rev-vdW-DF2 and optB88-vdW are close kin, so their agreement shows little. Gases are ideal, with their translation, rigid rotation, symmetry number and spin. Calculated vibrations are r²SCAN+rVV10's harmonic ones, of the whole molecule and of the surface's light atoms that it engages. A small imaginary one counts as real, and any under 50 cm⁻¹ is raised to that. Every site is taken to cover 0.2 nm², to match the calculated one, to ignore its neighbours and to trap each molecule that strikes it while it's empty. Desorption follows from that by detailed balance. “At once” marks a constant over kT/h, about 10¹³ s⁻¹, where this theory fails and no spread is given. A reaction's rate is how fast an unreacted site is converted for good, if that were its only reaction. A product can fall back until its by-product leaves, or until a further step uses it up, which is assumed to take a second. Only the time that a site spends unreacted is counted, so a rate can exceed that step's. The rate includes the wait for a molecule, so it can't exceed the collisions, and methods that all reach that limit may still differ on the barrier. Tunnelling, other conformers and a weakly bound molecule's free gliding are left out, so the spread isn't the whole error. These are single steps on an ideal face, and not rates of growth.", "celsius": [150, 250, 350, 450], "gas_pressure_Pa": 10, "log10_collisions_with_a_site_per_second": [5.3, 5.2, 5.2, 5.1], "the_whole_molecule": {"vibrations": "calculated", "entropy_of_adsorption_J_per_mol_K_at_250_C_and_1_bar": -121, "desorption": {"log10_prefactor_per_second_at_250_C": 15.3, "arrhenius_activation_energy_eV_at_250_C": {"r²SCAN+rVV10": 0.36, "HSE06-D3(BJ)": 0.34, "ωB97M-V": 0.52}, "log10_rate_constant_per_second": {"r²SCAN+rVV10": [11.1, 11.9, 12.4, 12.8], "rev-vdW-DF2": [12.9, "at once", "at once", "at once"], "optB88-vdW": [12.6, "at once", "at once", "at once"], "HSE06-D3(BJ)": [11.3, 12.1, 12.6, 13.0], "ωB97M-V": [9.2, 10.4, 11.2, 11.7], "spread": [3.7, null, null, null]}}, "log10_share_of_sites_taken_if_it_did_not_react": {"r²SCAN+rVV10": [-5.8, -6.7, -7.3, -7.7], "rev-vdW-DF2": [-7.6, -8.1, -8.5, -8.7], "optB88-vdW": [-7.4, -7.9, -8.3, -8.6], "HSE06-D3(BJ)": [-6.1, -6.9, -7.4, -7.8], "ωB97M-V": [-3.9, -5.2, -6.0, -6.6], "spread": [3.7, 2.9, 2.5, 2.1]}}, "reactions": [{"equation": "Ru(acac)(CO)₂* + H₂ → RuH(CO)₂* + Hacac", "vibrations": "calculated", "over_its_transition_state_from_the_bound_molecule": {"log10_prefactor_per_second_at_250_C": 12.5, "arrhenius_activation_energy_eV_at_250_C": {"r²SCAN+rVV10": 0.93, "rev-vdW-DF2": 0.86, "optB88-vdW": 0.92, "HSE06-D3(BJ)": 0.97, "ωB97M-V": 1.21}, "log10_rate_constant_per_second": {"r²SCAN+rVV10": [1.4, 3.5, 5.0, 6.0], "rev-vdW-DF2": [2.3, 4.3, 5.6, 6.6], "optB88-vdW": [1.6, 3.7, 5.1, 6.1], "HSE06-D3(BJ)": [1.0, 3.2, 4.7, 5.8], "ωB97M-V": [-1.9, 0.9, 2.8, 4.1], "spread": [4.2, 3.4, 2.8, 2.5]}}, "log10_reverse_rate_constant_per_second": {"r²SCAN+rVV10": [7.4, 8.5, 9.2, 9.7], "rev-vdW-DF2": [7.4, 8.4, 9.1, 9.7], "optB88-vdW": [7.4, 8.5, 9.2, 9.7], "HSE06-D3(BJ)": [4.7, 6.3, 7.3, 8.1], "ωB97M-V": [4.9, 6.4, 7.5, 8.2], "spread": [2.7, 2.2, 1.9, 1.6]}, "desorption_of_its_by_product": "at once", "log10_chance_that_a_colliding_molecule_reacts_before_it_leaves": {"r²SCAN+rVV10": [-9.6, -8.3, -7.4, -6.8], "rev-vdW-DF2": [-10.6, -9.1, -8.1, -7.3], "optB88-vdW": [-11.0, -9.4, -8.4, -7.6], "HSE06-D3(BJ)": [-10.3, -8.9, -7.9, -7.2], "ωB97M-V": [-11.1, -9.5, -8.4, -7.6], "spread": [1.5, 1.2, 1.0, 0.8]}, "log10_rate_per_site_per_second": {"r²SCAN+rVV10": [-4.4, -3.1, -2.3, -1.6], "rev-vdW-DF2": [-5.3, -3.9, -2.9, -2.2], "optB88-vdW": [-5.7, -4.2, -3.2, -2.4], "HSE06-D3(BJ)": [-5.1, -3.7, -2.7, -2.0], "ωB97M-V": [-5.8, -4.3, -3.2, -2.5], "spread": [1.4, 1.2, 0.9, 0.9]}}]}, "run_times": ["r²SCAN+rVV10 relaxation, with the learned potential PET-MAD choosing the steps, 7 runs (215 to 230 atoms): 163 to 369 s each on 16 vCPUs (AMD EPYC, Intel Xeon).", "r²SCAN+rVV10 single point, with a search for lower electronic states, 10 runs (215 to 230 atoms): 158 to 493 s each on 16 vCPUs (AMD EPYC, Intel Xeon).", "r²SCAN+rVV10 relaxation of a molecule in the DFT code, with the learned potential PET-MAD choosing the steps, 2 runs (2 to 15 atoms): 13 to 40 s each on 8 vCPUs (AMD EPYC, Intel Xeon).", "r²SCAN+rVV10 single point of a molecule in the DFT code, with a search for lower electronic states, 2 runs (2 to 15 atoms): 18 to 56 s each on 8 vCPUs (AMD EPYC, Intel Xeon).", "search for the step's paths with the learned potential PET-MAD and D3(BJ) (230 atoms): 6,900 s on 16 vCPUs (Intel Xeon).", "first guesses at the step's saddles with the learned potential PET-MAD and D3(BJ) (230 atoms): 1,007 s on 16 vCPUs (AMD EPYC).", "searches for saddles and their ends with a learned potential, and not DFT, 3 runs (230 atoms): 89 to 747 s each on one shared H100.", "turning groups about their bonds, with no energies: 5 s on 4 vCPUs (Intel Xeon).", "checks of the proposed structures with the learned potential PET-MAD and D3(BJ) (230 atoms): 2,220 s on 8 vCPUs (Intel Xeon).", "r²SCAN+rVV10 search for saddles and their ends in the DFT code, with the learned potential PET-MAD choosing the steps (230 atoms): 1,174 s on 32 vCPUs (AMD EPYC).", "anneals by molecular dynamics, and relaxations with a learned potential, and not DFT (215 atoms): 69 s on one shared H100.", "rev-vdW-DF2 single point of a molecule in the DFT code, with a search for lower electronic states, 2 runs (2 to 15 atoms): 10 to 35 s each on 8 vCPUs (AMD EPYC, Intel Xeon).", "optB88-vdW single point of a molecule in the DFT code, with a search for lower electronic states, 2 runs (2 to 15 atoms): 10 to 34 s each on 8 vCPUs (AMD EPYC, Intel Xeon).", "HSE06-D3(BJ) single point of a molecule in the DFT code, with a search for lower electronic states, 2 runs (2 to 15 atoms): 9 to 48 s each on 8 vCPUs (AMD EPYC, Intel Xeon).", "ωB97M-V single point of a molecule in the DFT code, with a search for lower electronic states, 2 runs (2 to 15 atoms): 25 to 116 s each on 8 vCPUs (AMD EPYC, Intel Xeon).", "rev-vdW-DF2 single point, with a search for lower electronic states (228 atoms): 201 s on 16 vCPUs (Intel Xeon).", "optB88-vdW single point, with a search for lower electronic states (228 atoms): 105 s on 16 vCPUs (AMD EPYC).", "HSE06-D3(BJ) single point, with a search for lower electronic states (228 atoms): 1,219 s on 16 vCPUs (Intel Xeon).", "a run of the DFT code that needed more memory, 2 runs (215 to 228 atoms): 417 to 913 s each on 16 vCPUs (AMD EPYC, Intel Xeon).", "ωB97M-V single point, with a search for lower electronic states (228 atoms): 1,157 s on 32 vCPUs (AMD EPYC).", "rev-vdW-DF2 single points on 4 structures in the DFT code, with a search for lower electronic states (230 atoms): 334 s on 16 vCPUs (AMD EPYC).", "optB88-vdW single points on 4 structures in the DFT code, with a search for lower electronic states (230 atoms): 365 s on 16 vCPUs (AMD EPYC).", "HSE06-D3(BJ) single points on 4 structures in the DFT code, with a search for lower electronic states (230 atoms): 4,031 s on 16 vCPUs (Intel Xeon).", "ωB97M-V single points on 4 structures in the DFT code, with a search for lower electronic states (230 atoms): 4,637 s on 32 vCPUs (AMD EPYC).", "r²SCAN+rVV10 force constants by finite differences in the DFT code, 7 runs (215 to 230 atoms): 433 to 2,525 s each on 16 vCPUs (AMD EPYC, Intel Xeon).", "r²SCAN+rVV10 force constants by finite differences in the DFT code, 2 runs (2 to 15 atoms): 25 to 647 s each on 8 vCPUs (AMD EPYC, Intel Xeon)."]}